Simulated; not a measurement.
{"formula": "ScCrPd4Ga2", "space_group": "P4/mmm", "property": "magnetic ground state among collinear orders", "method": {"name": "r²SCAN", "program": "dft", "known_error": "On metals of V to Ni other than oxides and halides in our tests, it told rightly whether a magnet has a net moment or is an antiferromagnet in 82 of 96, made strong magnets' net moments 14% too large on average, and gave moments to 13 of 22 that have no magnetic order. Its competing phases and elements may have used any of our builds. Put on one zero, their energies agreed within 0.13 meV per atom in nine of ten, but about one magnetic run in fifty ended in another state."}, "notes": ["The moments are spins alone, and a site's is that within a sphere whose radius is about 0.4 of its atom's shortest bond.", "A label such as Ga1 counts that element's sites, in the structure's order.", "r²SCAN puts the magnetic metals Cr, Fe and Co too low in energy beside many of their compounds, so one that has been made can seem unstable, most of all where that element is among its competing phases.", "Plain r²SCAN's moments in the antiferromagnetic metals that we tested were about right where the measured ones are large, but 1 to 2 μB too high where those are about 2 μB or less. Plain r²SCAN also gives moments, small or large, to many metals that have no magnetic order."], "caution": "Some of these results are doubtful; see the notes after them.", "values": {"magnetic_order": "antiferromagnetic", "kind_of_order_is_decided_in_this_method": true, "net_moment_μB_per_formula_unit": 0.0, "site_moments_μB": {"Cr": [3.46, -3.46], "Pd": [0.05, -0.05], "Ga1": [0.06, -0.06]}, "list_of_orders": [{"order": "the ground state's order (spins opposed in none of the Cr–Cr pairs at 4.06 Å and all at 7.36 Å)", "energy_meV_per_magnetic_atom": -47}, {"order": "parallel spins", "energy_meV_per_magnetic_atom": 0}, {"order": "spins opposed in all of the Cr–Cr pairs at 4.06 Å and all at 7.36 Å", "energy_meV_per_magnetic_atom": 74}, {"order": "spins opposed in half of the Cr–Cr pairs at 4.06 Å and none at 7.36 Å", "energy_meV_per_magnetic_atom": 98}]}, "structure": {"cell": {"a": 4.058, "c": 7.357}, "sites": [["Sc", "1a", 0, 0, 0], ["Cr", "1d", 0.5, 0.5, 0.5], ["Pd", "4i", 0, 0.5, 0.2522], ["Ga", "1b", 0, 0, 0.5], ["Ga", "1c", 0.5, 0.5, 0]], "relaxed_in": "r²SCAN", "starting_structure": "a calculated one from the Open Quantum Materials Database"}, "ground_state": {"method": "r²SCAN", "program": "dft", "energy_above_hull_meV_per_atom": 47}, "notes_on_the_results": {"notes": ["By their coarse meshes of k-points, the list's energies can be several meV off.", "The crystal's relaxation moved far from the starting structure.", "Spins are parallel out to 5.74 Å, and opposed in all of the Cr–Cr pairs at 7.36 Å and in none at 8.12 Å. The spins form alternating (001) layers, 7.4 Å apart.", "This is the lowest state found from 16 collinear starts. The list's distances and energies, per Cr, are from rougher runs with fewer k-points, on one structure close to the final one. With the two compared states relaxed and with the full k-points, this state lies 49 meV per Cr below parallel spins. The list leaves out further states, from +115 up."]}}